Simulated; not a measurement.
{"formula": "Hf3In4", "space_group": "P4/mbm", "property": "electric field gradients and quadrupole couplings", "method": {"name": "r²SCAN", "program": "dft", "known_error": "In our tests on 74 crystals, 83 quadrupole couplings of various elements lay typically 10% from the measured ones, and within 25% four times in five, though small ones can be far off."}, "notes": ["The gradients are for atoms at rest. Vzz is the tensor's principal value of largest size. A coupling is the size of eQVzz/h, for the isotope's tabulated quadrupole moment Q (Stone, IAEA, INDC(NDS)-0833, 2021). A site's number counts its element's sites in the structure's order.", "Spin–orbit coupling is left out, which can move the gradients at and beside Hf and In. In our tests it moved some heavy elements' by next to nothing, and Bi's in Bi₂Se₃ by over half."], "caution": "Some of these results are doubtful; see the notes after them.", "values": {"sites": {"Hf1": {"Vzz_1e21_V_per_m2": -36.5, "asymmetry": 0.84, "isotope": "177Hf", "quadrupole_coupling_size_MHz": 2974, "highest_NQR_line_MHz": 588}, "Hf2": {"Vzz_1e21_V_per_m2": -16.6, "asymmetry": 0.45, "isotope": "177Hf", "quadrupole_coupling_size_MHz": 1356, "highest_NQR_line_MHz": 284}, "In": {"Vzz_1e21_V_per_m2": -16.4, "asymmetry": 0.22, "Vzz_axis": "at right angles to c", "isotope": "115In", "quadrupole_coupling_size_MHz": 306, "highest_NQR_line_MHz": 50.9}}}, "structure": {"cell": {"a": 10.217, "c": 3.114}, "sites": [["Hf", "2c", 0, 0.5, 0.5], ["Hf", "4g", 0.1899, 0.6899, 0], ["In", "8j", 0.0481, 0.2061, 0.5]], "relaxed_in": "r²SCAN", "starting_structure": "a calculated one from the Materials Project"}, "ground_state": {"method": "r²SCAN", "program": "dft", "energy_above_hull_meV_per_atom": 132, "magnetic_order": "none"}, "notes_on_the_results": {"notes": ["By Löwdin's projections, In's p orbital along the axis of Vzz holds 0.87 electrons, and the two across it 0.66 each on average. These counts move charge from anions to cations, so they compare only between sites with like neighbours, and to about 0.03 electron. In our tests such counts followed large changes of a gradient, but not always those of about 10%.", "At Hf1 and Hf2, a coarser mesh of k-points may change the gradient by up to a quarter, or by 0.04 × 10²¹ V/m² where it is small.", "Where the asymmetry is near 1, Vzz's sign and axis say little."]}, "run_times": {"this_property": ["r²SCAN single point with electric field gradients (14 atoms, 600 k-points): 28 s on 16 vCPUs (AMD EPYC).", "r²SCAN single point with electric field gradients (14 atoms, 288 k-points): 42 s on 4 vCPUs (AMD EPYC).", "r²SCAN single point (14 atoms, 288 k-points): 52 s on 4 vCPUs (AMD EPYC).", "Together these used 14 vCPU-minutes."]}}